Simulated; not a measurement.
{"material": "ZrGa", "space_group": "I4_1/amd (141)", "method": "Plane-wave PAW DFT in our DFT code, on a perfect, fully ordered crystal, which may really be disordered, or stable only at another pressure or temperature. The main method, r²SCAN, relaxed it at 0 K within its space group, and searched its primitive cell for a lower electronic or magnetic state. Its Fermi surface is in r²SCAN, PBEsol, LAK (the meta-GGA of Lebeda, Aschebrock and Kümmel), HSE06 and r²SCAN with spin–orbit coupling, all from that structure and any moments, with no further search. Spin–orbit coupling is left out unless it's named. The interpolated bands were cut into sheets at a row of energies, for a thermal mean at 295 K, and Chambers's formula was summed over the electrons' semiclassical orbits on them, without magnetic breakdown. Except in any section on phonons, the scattering isn't calculated. Every state is assumed to have either the same mean free path λ or the same relaxation time, whose size then cancels from the weak-field Hall coefficient.", "definitions": "The Hall tensor R is that of E = (R B) × J, and is negative for electrons. Its mean is a third of its trace. The Hall density is 1/|eR|, from that mean, and counts the carriers only for a single round pocket. ρλ is the resistivity times an equal path, and its mean is that of the mean conductivity. The Hall mobility is the size of the mean R over the mean resistivity, so in an anisotropic metal it mixes directions. It's left out where the anisotropy is extreme, or puts it above the mobility for every choice of axes. The ballistic conductance is per area of the named plane. x lies along a, y in the plane of a and b, and z at right angles to both.", "tests": "Our tests, as shares of a Hall tensor's largest component (or of 0.5e-10 m³/C, if that is more), for assumed scattering: in the main method, finer meshes and sheets moved about 4,000 metals' tensors at 0 K by a median 0.3%, about one in 100 by over 10%, and the worst by 56%. Our own sum over the triangles stands in for the orbits where the usual sheets failed, where ρλ differs over tenfold between directions, or where the tensors at 0 and 295 K lie very far apart. In PBEsol, VASP with BoltzTraP2 repeated 131 cells of up to 8 atoms within a median 2.5% for equal paths and 5% for equal times, though a tenth were over about 20% off, and the worst 73%. The finer settings moved the mean transverse magnetoresistance at 100 T nm by a median 0.3% of itself and up to 20%, where it's over 0.001%. HSE06's k-mesh is twice as coarse as the others', and neither it nor the phonons' meshes were tested.", "lab_check": "Our Hall coefficients missed their lab check, which was fixed beforehand for equal paths. In 15 nonmagnetic compounds at room temperature, two of them silicides and none an aluminide, the main method's differed from the measured ones by a median 59%, with one sign wrong, and 5 of 14 elements' signs were wrong too. For equal times the compounds' differed by 57%, with no sign wrong. With the phonons' own scattering they differed by 39%, with no sign wrong, in the 14 that gave a value. Most of the measurements are of films or were read off figures, and three doubtful ones were left out. Other studies of three of our worst misses, which we looked for only afterwards, differ from those used by up to tenfold and lie nearer to ours, so these figures may overstate our errors up to twofold.", "series": ["The Ga–Zr system: Hall coefficients"], "doubts": ["Some of these results are doubtful; see the notes after them."], "with_the_phonons'_scattering": {"method": "The linearised Boltzmann equation was solved at 295 K, at each functional's own 0 K lattice and without spin–orbit coupling, with harmonic phonons and their couplings from density-functional perturbation theory. It leaves out thermal expansion, anharmonicity, defects and all other scattering. The mean free path is ρλ over the resistivity, averaged over three axes.", "by_method": {"r²SCAN": {"Hall_coefficient_1e-10_m3_C": {"field along a": 0.666, "field along c": 1.76, "mean": 1.03}, "resistivity_uohm_cm": {"along a": 25.3, "along c": 65.2, "mean": 31.8}, "mean_free_path_nm": 6.28, "Hall_mobility_cm2_V_s": 3.2, "cell_lengths_A": [3.874, 3.874, 20.474]}}, "the_resistivity's_lab_check": "This method missed its lab check. At room temperature the main method differed from the measured phonon-limited resistivities of 10 compounds by a factor of 1.6 on average (7 too low). Studies of one compound can differ by 70%. It differed from 16 less certain values, most of which include defects' resistance, by a factor of 1.9 on average (15 too low)."}, "Hall_coefficient_at_295_K_for_assumed_scattering_1e-10_m3_C": {"r²SCAN": {"equal_mean_free_paths": {"field along a": -0.198, "field along c": 0.195, "mean": -0.067}, "equal_relaxation_times": {"field along a": 0.703, "field along c": 0.917, "mean": 0.774}}, "PBEsol": {"equal_mean_free_paths": {"field along a": -1.11, "field along c": 0.521, "mean": -0.568}, "equal_relaxation_times": {"field along a": 0.317, "field along c": 0.969, "mean": 0.534}}, "LAK": {"equal_mean_free_paths": {"field along a": -0.067, "field along c": 0.098, "mean": -0.012}, "equal_relaxation_times": {"field along a": 0.775, "field along c": 0.83, "mean": 0.793}}, "HSE06": {"equal_mean_free_paths": {"field along a": 0.144, "field along c": 0.034, "mean": 0.107}, "equal_relaxation_times": {"field along a": 1.02, "field along c": 0.815, "mean": 0.951}}, "r²SCAN with spin–orbit coupling": {"equal_mean_free_paths": {"field along a": -0.18, "field along c": 0.187, "mean": -0.057}, "equal_relaxation_times": {"field along a": 0.726, "field along c": 0.911, "mean": 0.788}}}, "its_mean_for_equal_paths": {"sign": "The methods disagree on its sign.", "range_across_methods_1e-10_m3_C": 0.675, "as_percent_of_their_mean_size": 420.0, "equal_times_give_the_opposite_sign_in": ["r²SCAN", "PBEsol", "r²SCAN with spin–orbit coupling"]}, "from_that_mean": {"HSE06": {"sign": "as of holes", "Hall_density_1e22_per_cm3": 58.1, "Hall_density_per_atom": 11.2, "Hall_mobility_for_each_nm_of_path_cm2_V_s": 0.0538}}, "by_band_in_r²SCAN_for_equal_paths": {"about": "The bands near the Fermi level, upwards in energy, but for those with next to no part. Two that a screw axis sticks together on a face of the zone count as one.", "bands": [{"percent_of_the_conductivity": 0.0, "part_of_the_mean_Hall_coefficient_1e-10_m3_C": 0.01}, {"percent_of_the_conductivity": 22.7, "part_of_the_mean_Hall_coefficient_1e-10_m3_C": 0.709}, {"percent_of_the_conductivity": 28.8, "part_of_the_mean_Hall_coefficient_1e-10_m3_C": 0.902}, {"percent_of_the_conductivity": 25.2, "part_of_the_mean_Hall_coefficient_1e-10_m3_C": -0.523}, {"percent_of_the_conductivity": 23.3, "part_of_the_mean_Hall_coefficient_1e-10_m3_C": -1.17}]}, "magnetoresistance": {"about": "The rise of the resistivity in a field, in % and to no finer than 0.001, for equal paths. It depends only on the field times the path. A mean is over fields and currents along x, y and z. These values have no lab check.", "transverse_mean": {"r²SCAN": {"100 T nm": 1.0, "1000 T nm": 41.0}, "PBEsol": {"100 T nm": 1.1, "1000 T nm": 43.0}, "LAK": {"100 T nm": 0.96, "1000 T nm": 41.0}, "HSE06": {"100 T nm": 0.94, "1000 T nm": 40.0}, "r²SCAN with spin–orbit coupling": {"100 T nm": 0.98, "1000 T nm": 41.0}}, "longitudinal_mean": {"r²SCAN": {"100 T nm": 0.35, "1000 T nm": 11.0}, "PBEsol": {"100 T nm": 0.43, "1000 T nm": 12.0}, "LAK": {"100 T nm": 0.33, "1000 T nm": 10.0}, "HSE06": {"100 T nm": 0.31, "1000 T nm": 10.0}, "r²SCAN with spin–orbit coupling": {"100 T nm": 0.34, "1000 T nm": 10.0}}, "in_r²SCAN_at_100_T_nm": {"field along x": {"current along x": 0.2, "current along y": 0.26, "current along z": 2.5}, "field along y": {"current along x": 0.26, "current along y": 0.2, "current along z": 2.5}, "field along z": {"current along x": 0.28, "current along y": 0.28, "current along z": 0.66}}}, "Fermi_surface": {"r²SCAN": {"rho_lambda_1e-16_ohm_m2": {"along a": 15.5, "along c": 43.4, "mean": 19.7}, "mean_speed_1e5_m_s": 4.24, "ballistic_conductance_1e15_S_m2": {"(001)": 0.219, "(100)": 0.449, "(110)": 0.424, "(101)": 0.443, "(111)": 0.422}}, "PBEsol": {"rho_lambda_1e-16_ohm_m2": {"along a": 15.2, "along c": 43.2, "mean": 19.3}, "mean_speed_1e5_m_s": 3.84, "ballistic_conductance_1e15_S_m2": {"(001)": 0.224, "(100)": 0.457, "(110)": 0.432, "(101)": 0.451, "(111)": 0.43}}, "LAK": {"rho_lambda_1e-16_ohm_m2": {"along a": 15.5, "along c": 42.5, "mean": 19.6}, "mean_speed_1e5_m_s": 4.39, "ballistic_conductance_1e15_S_m2": {"(001)": 0.216, "(100)": 0.45, "(110)": 0.426, "(101)": 0.444, "(111)": 0.423}}, "HSE06": {"rho_lambda_1e-16_ohm_m2": {"along a": 15.6, "along c": 44.6, "mean": 20.0}, "mean_speed_1e5_m_s": 5.09, "ballistic_conductance_1e15_S_m2": {"(001)": 0.21, "(100)": 0.443, "(110)": 0.422, "(101)": 0.437, "(111)": 0.419}}, "r²SCAN with spin–orbit coupling": {"rho_lambda_1e-16_ohm_m2": {"along a": 15.5, "along c": 43.5, "mean": 19.7}, "mean_speed_1e5_m_s": 4.23, "ballistic_conductance_1e15_S_m2": {"(001)": 0.218, "(100)": 0.449, "(110)": 0.424, "(101)": 0.443, "(111)": 0.422}}}, "at_0_K": {"Hall_coefficient_1e-10_m3_C": {"r²SCAN": {"equal_mean_free_paths": {"field along a": 0.168, "field along c": 0.098, "mean": 0.145}, "equal_relaxation_times": {"field along a": 0.821, "field along c": 0.857, "mean": 0.833}}}, "largest_change_of_a_component_with_finer_meshes_and_sheets_in_r²SCAN": {"equal_mean_free_paths": {"1e-10_m3_C": 0.001, "percent_of_the_largest_component": 0.3}, "equal_relaxation_times": {"1e-10_m3_C": 0.001, "percent_of_the_largest_component": 0.1}}}, "copper_calculated_likewise": {"Hall_coefficient_at_295_K_1e-10_m3_C": {"with_the_phonons'_scattering": {"r²SCAN": -0.399, "PBEsol": -0.389, "RPBE": -0.477}, "equal_mean_free_paths": {"r²SCAN": -0.357, "PBEsol": -0.358, "LAK": -0.35, "HSE06": -0.375}, "equal_relaxation_times": {"r²SCAN": -0.452, "PBEsol": -0.453, "LAK": -0.444, "HSE06": -0.472}}, "transverse_magnetoresistance_at_100_T_nm_percent": {"r²SCAN": 0.027, "PBEsol": 0.027, "LAK": 0.027, "HSE06": 0.028}}, "structure_in_r²SCAN": {"conventional_cell": {"lengths_A": [3.8745, 3.8745, 20.474], "angles_deg": [90.0, 90.0, 90.0]}, "primitive_vectors_A": [[-1.9372, 1.9372, 10.237], [1.9372, -1.9372, 10.237], [1.9372, 1.9372, -10.237]], "fractional_sites": [["Zr", 0.197, 0.197, 0.0], ["Zr", 0.947, 0.447, 0.5], ["Zr", 0.553, 0.053, 0.5], ["Zr", 0.803, 0.803, 0.0], ["Ga", 0.3352, 0.3352, 0.0], ["Ga", 0.0852, 0.5852, 0.5], ["Ga", 0.4148, 0.9148, 0.5], ["Ga", 0.6648, 0.6648, 0.0]]}, "notes_on_the_results": {"doubts": ["In HSE06 the program warned of a possible lower state, with a gap or unpaired spins, though true metals can get that warning too. None was searched for.", "The mean Hall coefficient's sign depends on the scattering: r²SCAN's for equal paths is the opposite of that for equal times and the phonons' own scattering in r²SCAN, and so may be wrong.", "In r²SCAN its bands' parts of the mean Hall coefficient for equal paths nearly cancel, so unequal scattering could change even its sign.", "In r²SCAN its ρλ differs 2.8-fold between directions, so a polycrystal's Hall coefficient can lie far from this mean."]}, "run_times": ["r²SCAN relaxation of the crystal, with a search for lower electronic states, in our DFT code (8 atoms): 882 s on 32 vCPUs (Intel Xeon).", "r²SCAN Fermi sheets at 295 K, with their orbits in a magnetic field, in our DFT code (8 atoms): 178 s on 16 vCPUs (AMD EPYC).", "r²SCAN Fermi sheets at 0 K, with their orbits in a magnetic field, in our DFT code, 2 runs (8 atoms): 38 to 93 s each on 16 vCPUs (AMD EPYC).", "PBEsol Fermi sheets at 295 K, with their orbits in a magnetic field, in our DFT code (8 atoms): 66 s on 16 vCPUs (AMD EPYC).", "LAK Fermi sheets at 295 K, with their orbits in a magnetic field, in our DFT code (8 atoms): 103 s on 16 vCPUs (AMD EPYC).", "HSE06 Fermi sheets at 295 K, with their orbits in a magnetic field, in our DFT code (8 atoms): 337 s on 16 vCPUs (AMD EPYC).", "r²SCAN with spin–orbit coupling Fermi sheets at 295 K, with their orbits in a magnetic field, in our DFT code (8 atoms): 119 s on 16 vCPUs (AMD EPYC).", "r²SCAN phonons and their Hall coefficient, in our DFT code (8 atoms): 10,134 s on 32 vCPUs (Intel Xeon)."]}